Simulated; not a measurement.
{"formula": "LuNbO4", "space_group": "P2/c", "property": "effective masses", "method": {"name": "r²SCAN without spin–orbit coupling or phonons, as the bare bands' conductivity masses, averaged over each edge's carriers at 300 K", "program": "The DFT code and BoltzTraP2 26.3.1", "known_error": "In our tests against HSE06 with spin–orbit coupling, r²SCAN's mean masses were 8% off for the electrons of 12 semiconductors and 13% off for the holes of nine, which were mostly too light."}, "notes": ["A carrier's mass is the harmonic mean over directions.", "The distance to the next band is the least at one k-point, among the states within 0.1 eV of the edge.", "r²SCAN puts lutetium's filled 4f level too high, so it may form the valence top here or mix into it, where a real crystal's doesn't.", "Coordinates of k are in the reciprocal axes of the conventional cell.", "The remaining notes are on the crystal's structure and ground state.", "In a wide-gap oxide of Ti, V, Nb, Ta, Mo or W, the gap in r²SCAN is typically 0 to 15% below the measured edge of absorption, by our tests."], "values": {"electron_mass_mₑ": 3.0, "electron_masses_by_direction_mₑ": {"at 28° from a": 2.0, "at 28° from the normal to the ab plane": 3.6, "along b": 4.5}, "electron_density_of_states_mass_mₑ": 4.6, "effective_density_of_conduction_states_at_300_K_per_cm3": 2.5e+20, "conduction_bottom_at": "near k = (0.37, 0.5, 0.29)", "distance_to_the_next_conduction_band_eV": 0.14, "hole_mass_mₑ": 2.3, "hole_masses_by_direction_mₑ": {"at 19° from c": 1.4, "at 19° from the normal to the bc plane": 2.9, "along b": 3.9}, "hole_density_of_states_mass_mₑ": 2.3, "effective_density_of_valence_states_at_300_K_per_cm3": 9e+19, "valence_top_at": "Γ", "distance_to_the_next_valence_band_eV": 0.06}, "structure": {"cell": {"a": 5.051, "b": 5.358, "c": 5.246, "beta": 95.29}, "sites": [["Lu", "2e", 0, 0.2409, 0.25], ["Nb", "2f", 0.5, 0.7088, 0.25], ["O", "4g", 0.2503, 0.0744, 0.5891], ["O", "4g", 0.2605, 0.4403, 0.9799]], "relaxed_in": "r²SCAN", "starting_structure": "a calculated one from the Materials Project"}, "ground_state": {"method": "r²SCAN", "program": "dft", "energy_above_hull_meV_per_atom": 0, "magnetic_order": "none"}, "run_times": {"this_property": ["r²SCAN single point with band energies, 2 runs (12 atoms, 72 k-points): 6 s (bands at 1 k-point) and 11 s (bands at 111 k-points) on 4 vCPUs (AMD EPYC).", "r²SCAN single point with band energies, 4 runs (12 atoms, 72 k-points): from 7 s (bands at 289 k-points) to 8 s (bands at 320 k-points) on 16 vCPUs (AMD EPYC), summing to 31 s.", "BoltzTraP2, band interpolation and Boltzmann transport (12 atoms, 8 bands, 615 irreducible k-points): 12 s on 4 vCPUs (AMD EPYC).", "Together these used 10 vCPU-minutes."]}}